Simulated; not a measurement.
{"formula": "BaSrZnTe3", "space_group": "Pnma", "property": "Bader charges", "method": {"name": "r²SCAN+rVV10, with Bader's analysis of the density", "program": "our DFT code", "known_error": "In our tests on over 100 crystals, our DFT code's and VASP's mean charges of an element differed by 0.01 e in the median, and by about 0.3 e at most, in perchlorates, where our DFT code's match a calculation with all the electrons."}, "notes": ["Sites are numbered by element in the order of the structure's list, and are given only where an element's atoms differ by 0.05 e or more.", "A Bader charge is not an oxidation state: in a salt it's usually smaller, and in an alloy it also counts how the atoms share the space.", "Our own script averages the atoms' charges, and gives any maximum of the density on a bond between two like atoms of a non-metal or metalloid to those atoms.", "The values leave out spin–orbit coupling.", "The remaining notes are on the crystal's structure and ground state.", "The gap in r²SCAN+rVV10 is typically 20 to 30% too narrow, by our tests.", "With spin–orbit coupling a gap in r²SCAN+rVV10 is usually too narrow, so it needn't be nearer the real one than the gap without."], "caution": "The crystal's structure or ground state is in some doubt; see the notes after the results.", "values": {"mean_charges_e": {"Ba": 1.41, "Sr": 1.5, "Zn": 0.56, "Te": -1.16}, "charges_of_unlike_sites_e": {"Te1": -1.05, "Te2": -1.23, "Te3": -1.19}, "mean_basin_volumes_Å3": {"Ba": 29.0, "Sr": 20.9, "Zn": 16.3, "Te": 46.1}}, "structure": {"cell": {"a": 9.576, "b": 4.524, "c": 18.896}, "sites": [["Ba", "4c", 0.2481, 0.25, 0.04], ["Sr", "4c", 0.0743, 0.25, 0.7839], ["Zn", "4c", 0.1393, 0.25, 0.3623], ["Te", "4c", 0, 0.25, 0.6028], ["Te", "4c", 0.1899, 0.25, 0.225], ["Te", "4c", 0.3861, 0.25, 0.423]], "relaxed_in": "r²SCAN+rVV10", "starting_structure": "a calculated one from the Open Quantum Materials Database"}, "ground_state": {"method": "r²SCAN+rVV10", "program": "our DFT code", "energy_above_hull_meV_per_atom": 41, "magnetic_order": "none"}, "notes_on_the_results": {"notes": ["The remaining notes are on the crystal's structure and ground state.", "The ground state's band edges weren't searched for again with spin–orbit coupling, so its gap with that may be too wide."]}, "run_times": {"this_property": ["Our DFT code, r²SCAN+rVV10 single point with Bader charges (24 atoms, 60 k-points): 35 s on 16 vCPUs (Intel Xeon)."]}}